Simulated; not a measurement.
{"formula": "BaSi0.75Ge0.25O3", "space_group": "P2_12_12_1", "property": "random alloy", "of": {"alloy": "BaSi1-xGexO3", "x": 0.25}, "method": {"name": "r²SCAN on a special quasirandom cell of 120 atoms, at 0 K and without the entropy of mixing; the gap is HSE06's without spin–orbit coupling, self-consistent on one k-point, plus what a dense mesh adds in the end members, and with degenerate band edges averaged", "program": "The DFT code, and icet 4.0 for the arrangement", "known_error": "In our tests on 19 crystals other than halides to which it gave over 6 eV, HSE06 missed the measured gap, mostly an edge of absorption, by 0.65 eV on average, and was usually too narrow; in 15 alloys, mostly of tetrahedral semiconductors, its bowing was 0.2 eV off on average."}, "notes": ["In our tests two codes' mixing energies differed by up to 1.3 meV per atom, which here would be 0.03 eV in the interaction parameter.", "The distances are means over each shared site's 4 nearest atoms.", "Coordinates of k are in the reciprocal axes of the conventional cell."], "values": {"band_gap_eV": 6.01, "band_gap_with_spin_orbit_eV": 6.01, "gap_type": "indirect", "valence_top_at": "near k = (0.4, 0, 0.11)", "conduction_bottom_at": "Γ", "least_direct_gap_eV": 6.21, "bowing_at_this_x_eV": 0.81, "end_members_gaps_in_this_structure_eV": {"BaSiO3": 6.38, "BaGeO3": 5.49}, "mixing_energy_meV_per_atom": 2.3, "interaction_parameter_eV_per_shared_site": 0.061, "formation_energy_eV_per_atom": -3.04, "density_g_per_cm3": 4.57, "volume_Å3_per_atom": 16.34, "volume_above_vegards_law_percent": 0.1, "mean_nearest_neighbour_distances_Å": {"Si–O": 1.64, "Ge–O": 1.76}}, "structure": {"cell": {"a": 4.602, "b": 5.645, "c": 12.576}, "sites": [["Ba", "4a", 0.2273, 0.1859, 0.1419], [{"Si": 0.75, "Ge": 0.25}, "4a", 0.175, 0.8024, 0.926], ["O", "4a", 0.1854, 0.2809, 0.5454], ["O", "4a", 0.2393, 0.083, 0.906], ["O", "4a", 0.244, 0.6147, 0.8309]], "relaxed_in": "r²SCAN", "starting_structure": "one between the relaxed BaSiO3 and BaGeO3, both begun in the structure of BaSiO3, which is a calculated one from the Materials Project"}, "ground_state": {"method": "r²SCAN", "program": "dft", "energy_above_hull_meV_per_atom": 17}, "notes_on_the_results": {"notes": ["Among measured and predicted phases the hull is of BaSiO3 (C2/c) and BaGeO3 (C2/c), and lies 15 meV per atom below the end members in this structure, from which the mixing energy is taken.", "The structure is the supercell's average, in BaSiO3's symmetry, and the atoms lie up to 0.16 Å from its sites. A learned potential took the relaxation's first steps, and DFT finished it.", "The formation energy is relative to bcc Ba, diamond Ge, diamond Si and O₂ molecules."]}, "run_times": {"this_property": ["r²SCAN single point, 2 runs (20 atoms): 29 s (32 k-points, spin-polarised) and 34 s (120 k-points) on 4 vCPUs (Intel Xeon 6975P-C).", "r²SCAN relaxation (20 atoms, 32 k-points, 6 steps): 26 s on 4 vCPUs (Intel Xeon 6975P-C).", "r²SCAN single point with band energies, 2 runs (20 atoms, 32 k-points): 12 s (bands at 10 k-points) and 47 s (bands at 73 k-points) on 4 vCPUs.", "The learned potential PET-MAD, first guess at the structure, which DFT may not use (20 atoms): 20 s on 4 vCPUs (AMD EPYC).", "r²SCAN single point, 5 runs (20 atoms): from 20 s to 31 s (both of those: 24 k-points, spin-polarised) on 4 vCPUs (AMD EPYC), summing to 2.0 min.", "r²SCAN relaxation, 2 runs (20 atoms, 24 k-points): 26 s (4 steps) and 29 s (6 steps) on 4 vCPUs (AMD EPYC).", "r²SCAN relaxation (120 atoms, 2×2×2 k-mesh, 6 steps): 91 s on 16 vCPUs (AMD EPYC).", "r²SCAN single point with band energies, 2 runs: 20 s (20 atoms, 24 k-points, bands at 72 k-points) and 37 s (120 atoms, 1 k-point, bands at 5 k-points) on 16 vCPUs (AMD EPYC).", "r²SCAN single point with band energies, 4 runs (20 atoms): from 9 s (6 k-points, bands at 4 k-points) to 30 s (24 k-points, bands at 19 k-points) on 4 vCPUs (AMD EPYC), summing to 76 s.", "The learned potential PET-MAD, relaxations of the shaken end members, with the choice of their supercell (120 atoms): 1.8 min on 4 vCPUs (AMD EPYC).", "HSE06 single point with band energies, 4 runs (20 atoms, bands at 4 k-points): from 18 s (18 k-points) to 28 s (6 k-points) on 16 vCPUs (AMD EPYC), summing to 95 s.", "icet and the learned potential PET-MAD, search for a special quasirandom structure, and its relaxation to start DFT from (120 atoms): 78 s on 4 vCPUs (AMD EPYC).", "r²SCAN+SOC single point with band energies (20 atoms, 6 k-points, bands at 4 k-points): 37 s on 4 vCPUs (AMD EPYC).", "r²SCAN+SOC single point with band energies (20 atoms, 6 k-points, bands at 4 k-points): 16 s on 16 vCPUs (AMD EPYC).", "HSE06 single point with unfolded bands (120 atoms, 1 k-point, bands at 4 k-points): 55 min on 16 vCPUs (AMD EPYC).", "Together these used 16 vCPU-hours.", "Its runs, timed or not, include those on its pure end members."]}}